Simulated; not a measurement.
{"subject": "Diffusion of one F adatom on bare RuAl(110)", "series": ["Adatoms on bare RuAl(110), in which the adatom changes", "F adatoms on bare faces of compounds and semiconductors, in which the substrate changes"], "substrate": "The cell has Al₃₂Ru₃₂ and one adatom, in 11.91 × 10.31 Å at 125°, and is 21.8 Å high. The slab was cut from the bulk crystal, with 4 atomic layers. The lowest 2 are held at the bulk's places. Its lattice constants are r²SCAN+rVV10's. In r²SCAN+rVV10 this slab is slightly lower with weak magnetic moments, which may be an artefact of the functional. The clean slab was relaxed in each semilocal method, also from one random shake, which found nothing lower by over 0.02 eV.", "method": {"rev-vdW-DF2": "Plane-wave PAW in the DFT code, with a cutoff of 510 eV (the middle of a smooth one), 3 × 3 k-points centred on Γ, Gaussian smearing of 0.15 eV extrapolated to zero, and a dipole correction. Sites and saddles were run without spin, unless a test of each found a lower magnetic state. Each site and saddle is converged to 0.03 eV/Å on DFT's own forces, and each saddle's DFT curvature along its path is negative or nearly zero, unless a doubt says otherwise. Forces had an SCF tolerance of 1e-6 eV an atom, which is looser than the default. Each energy had the default, and the program's search for lower electronic states. In a magnetic slab that search keeps the order of the slab's moments.", "r²SCAN+rVV10": "Converged in the same way in the same cell, with a cutoff of 570 eV. Its points began at rev-vdW-DF2's, and it had no search of its own for other sites or paths.", "RPBE": "Converged in the same way in the same cell, with a cutoff of 510 eV. Its points began at rev-vdW-DF2's, and it had no search of its own for other sites or paths.", "search": "The learned potential PET-MAD-S v1.6.0, corrected to this case's 22 rev-vdW-DF2 points, proposed the structures. From 9 unlike places it found 4 sites and traced 4 paths between sites. Exchange with the surface's atoms isn't covered. Every energy here is DFT's, but which sites a saddle joins, and the stability of each point in other directions, rest on that corrected potential.", "left_out": "The energies have no zero-point or thermal part, and no spin–orbit coupling. The cell is neutral, and the surface has no defects but those named."}, "known_errors": ["Against 87 measured barriers on flat faces, mostly of metals, r²SCAN+rVV10's median error is 26% (0.08 eV), more often too high than too low, which misses our mark of 20%. Between cases that share an adatom or a substrate and differ by over 0.1 eV, it has the right order in 169 of 186 pairs, with a mean error of 47% of the mean difference. The measurements have errors too, and those of different laboratories sometimes differ severalfold. Only 9 of them aren't on metals (Ge(001), Si(001), TiO2(110), graphene), and there the median error is 31% (0.09 eV), or 26% in PBEsol.", "Against 26 measured adsorption energies of metal atoms, nearly all on metals, r²SCAN+rVV10's median error is 26% (0.53 eV; always guessing the measured median gives 15%), and it binds too strongly in 21. That misses our mark of 10%.", "A harder search from other starts, begun on another potential, was made for 19 random cases of this sort (4 slower ones, on the less symmetric faces above all, had not ended, and may do worse). It changed 1 of 18 barriers by over 0.03 eV (+0.12 eV), and 3 more had a value in only one of the searches. Rearranged structures are only met by chance, and it met one over 0.1 eV below the usual search's lowest in 4 of those cases. In one its lowest site was 0.1 eV (3%) lower.", "Thicker or wider slabs of this sort weren't tried with an adatom."], "meanings": "An adsorption energy is from the clean slab and the free atom, and is negative where the atom binds. A barrier for hopping is the highest saddle on the lowest route that was found from the adatom's lowest site to a copy of it, less that site's energy. A structure counts as rearranged, and not as a site, if an atom of the slab has left its place, or if the adatom lies over 2 Å below where it would touch the slab from above (by covalent radii).", "doubts": ["Some of these results are doubtful; see the notes after them."], "energies_eV": {"barrier for hopping, in the easiest direction": {"rev-vdW-DF2": 0.057, "r²SCAN+rVV10": 0.051, "RPBE": 0.02}, "barrier for hopping, in any other direction": {"rev-vdW-DF2": 0.661, "r²SCAN+rVV10": 0.611, "RPBE": 0.576}, "adsorption energy": {"rev-vdW-DF2": -4.763, "r²SCAN+rVV10": -4.596, "RPBE": -4.184}}, "agreement_between_methods": ["The barrier for hopping spans 0.037 eV among these 3 methods, or 87% of their mean size.", "The adsorption energy spans 0.579 eV among these 3 methods, or 13% of their mean size.", "They agree on the sign of each energy that more than one of them gives."], "rates_per_second": {"about": "At 25, 100, 250 and 400 °C, for crossing one copy of that saddle from the site that its barrier counts from, by transition-state theory with no tunnelling or recrossing. Every method takes rev-vdW-DF2's prefactors, which treat the adatom alone, on a held slab, as a quantum harmonic oscillator. The prefactors haven't been checked against measurements, and an error of 0.1 eV in a barrier changes a rate 49-fold at 25 °C and 5.6-fold at 400 °C.", "hopping, in the easiest direction": {"prefactor": "2.5e12, 2.5e12, 2.5e12, 2.5e12 (from vibrations of 2.5, 4.6 and 10.0 THz at the site, and 3.5 and 12.6 THz across the saddle)", "note": "The barrier is under 3 kT from 25 °C in rev-vdW-DF2, r²SCAN+rVV10 and RPBE. The motion is then no longer by separate hops, and the rate is only a scale.", "rev-vdW-DF2": "2.7e11, 4.2e11, 7.1e11, 9.5e11", "r²SCAN+rVV10": "3.4e11, 5.1e11, 8.1e11, 1.1e12", "RPBE": "1.1e12, 1.3e12, 1.6e12, 1.8e12", "fastest_over_slowest": "4.2, 3.2, 2.3, 1.9"}, "hopping, in any other direction": {"prefactor": "2.0e12, 2.0e12, 2.0e12, 2.0e12 (from vibrations of 2.5, 4.6 and 10.0 THz at the site, and 5.7 and 10.0 THz across the saddle)", "rev-vdW-DF2": "1.3e1, 2.3e3, 8.5e5, 2.2e7", "r²SCAN+rVV10": "9.3e1, 1.1e4, 2.6e6, 5.3e7", "RPBE": "3.6e2, 3.3e4, 5.6e6, 9.7e7", "fastest_over_slowest": "27, 14, 6.6, 4.3"}}, "routes_in_rev-vdW-DF2": {"barrier for hopping, in the easiest direction": "The route runs along [001]. On the corrected potential the route has 4 moves, of 1.2, 0.5, 0.5 and 1.2 Å, and advances by (3.0, 0.0) Å.", "barrier for hopping, in any other direction": "The route runs across [001]. On the corrected potential the route has 5 moves, of 1.2, 0.5, 2.7, 0.5 and 1.2 Å, and advances by (0.0, 4.2) Å."}, "sites_and_saddles_in_rev-vdW-DF2": {"lowest site": {"nearest_neighbours_A": "2 Al at 1.96", "height_over_the_clean_slab's_outermost_atom_A": 1.41, "most_displaced_atom_of_the_slab": "Ru, by 0.15 Å", "adatom's_Bader_charge_e": -0.92, "adatom's_Hirshfeld_moment_muB": 0.0, "change_in_the_work_function_eV": 0.08, "atoms_around_the_adatom_A": "F 0.00 0.00 0.00; Al -1.43 0.00 -1.34; Al 1.43 0.00 -1.34; Ru 0.00 2.24 -1.52; Ru 0.00 -2.24 -1.52; Ru 0.00 0.00 -3.50; Ru -2.93 2.07 -1.46; Ru 2.93 2.07 -1.46; Ru -2.93 -2.08 -1.46; Ru 2.93 -2.08 -1.46"}, "saddle of the hop in the easiest direction": {"energy_over_the_lowest_site_eV": 0.057, "nearest_neighbours_A": "1 Al at 1.80, 1 Ru at 2.45", "height_over_the_clean_slab's_outermost_atom_A": 1.54, "most_displaced_atom_of_the_slab": "Al, by 0.13 Å", "adatom's_Bader_charge_e": -0.87, "adatom's_Hirshfeld_moment_muB": 0.0, "change_in_the_work_function_eV": 0.18, "adatom's_rough_share_of_the_motion_along_the_path": 0.91, "atoms_around_the_adatom_A": "F 0.00 0.00 0.00; Al -1.01 -0.43 -1.43; Ru 0.44 1.81 -1.60; Al 1.96 -0.38 -1.55; Ru 0.48 -2.57 -1.62; Ru -2.48 1.74 -1.61; Ru 0.46 -0.36 -3.62; Ru -2.51 -2.48 -1.59; Ru 3.44 1.71 -1.58"}, "saddle of the hop in another direction": {"energy_over_the_lowest_site_eV": 0.661, "nearest_neighbours_A": "2 Ru at 2.16", "height_over_the_clean_slab's_outermost_atom_A": 1.7, "most_displaced_atom_of_the_slab": "Ru, by 0.13 Å", "adatom's_Bader_charge_e": -0.66, "adatom's_Hirshfeld_moment_muB": 0.0, "change_in_the_work_function_eV": 0.26, "adatom's_rough_share_of_the_motion_along_the_path": 0.99, "atoms_around_the_adatom_A": "F 0.00 0.00 0.00; Ru 1.43 0.01 -1.62; Ru -1.43 0.01 -1.62; Al 0.00 -2.20 -1.77; Al 0.00 2.22 -1.77; Al 0.00 0.01 -3.79; Al 2.94 -2.08 -1.70; Al -2.94 -2.08 -1.70; Al 2.94 2.10 -1.70; Al -2.94 2.10 -1.70"}}, "clean_surface": {"work_function_eV": {"rev-vdW-DF2": 4.91, "r²SCAN+rVV10": 4.83, "RPBE": 4.59}, "top_layer's_d_band_centre_from_the_Fermi_level_eV": {"rev-vdW-DF2": {"Ru": -0.86}}, "largest_Hirshfeld_moment_of_an_atom_muB": {"rev-vdW-DF2": 0.0, "r²SCAN+rVV10": 0.32, "RPBE": 0.0}}, "free_atom": {"moment_muB": {"rev-vdW-DF2": 1.0, "r²SCAN+rVV10": 1.0, "RPBE": 1.0}}, "notes_on_the_results": {"doubts": ["For the saddle of the hop in another direction, the program warned in r²SCAN+rVV10 that it couldn't confirm the electronic state as the lowest.", "The clean slab is magnetic in r²SCAN+rVV10 (up to 0.32 μB on an atom), but not in rev-vdW-DF2 and RPBE. That magnetism may be an error of the functional, which its values then carry."]}, "run_times": ["r²SCAN+rVV10 relaxation of a clean slab (64 atoms): 1,254 s on 16 vCPUs (AMD EPYC).", "rev-vdW-DF2 relaxation of a clean slab, 2 runs (64 atoms): 90 to 283 s each on 16 vCPUs (AMD EPYC).", "search for sites and paths on the learned potential PET-MAD-S v1.6.0 (65 atoms): 144 s on 8 vCPUs (AMD EPYC).", "rev-vdW-DF2 single points that steer the search in the DFT code, 3 runs (65 atoms): 8 to 15 s each on one H100.", "search for sites and paths on the learned potential PET-MAD-S v1.6.0, corrected to the DFT points so far, 4 runs (65 atoms): 102 to 234 s each on 8 vCPUs (AMD EPYC, Intel Xeon).", "rev-vdW-DF2 points that settle a minimum, and its search for lower states, in the DFT code (65 atoms): 30 s on one H100.", "rev-vdW-DF2 points that settle a saddle, and its search for lower states, in the DFT code, 3 runs (65 atoms): 33 to 35 s each on one H100.", "rev-vdW-DF2 single point of a clean slab, with the search for lower states, in the DFT code (64 atoms): 223 s on 16 vCPUs (Intel Xeon 6975P-C).", "rev-vdW-DF2 states of a free atom in the DFT code (1 atoms): 24 s on 8 vCPUs (AMD EPYC).", "rev-vdW-DF2 single points for the adatom's vibrations in the DFT code, 3 runs (65 atoms): 19 to 25 s each on one H100.", "r²SCAN+rVV10 single point of a clean slab, with the search for lower states, in the DFT code (64 atoms): 693 s on 16 vCPUs (Intel Xeon).", "r²SCAN+rVV10 states of a free atom in the DFT code (1 atoms): 36 s on 8 vCPUs (AMD EPYC).", "r²SCAN+rVV10 points that settle a minimum, and its search for lower states, in the DFT code (65 atoms): 35 s on one H100.", "r²SCAN+rVV10 points that settle a saddle, and its search for lower states, in the DFT code, 3 runs (65 atoms): 39 to 93 s each on one H100.", "RPBE relaxation of a clean slab, 2 runs (64 atoms): 79 to 199 s each on 16 vCPUs (AMD EPYC).", "RPBE single point of a clean slab, with the search for lower states, in the DFT code (64 atoms): 367 s on 16 vCPUs (Intel Xeon).", "RPBE states of a free atom in the DFT code (1 atoms): 22 s on 8 vCPUs (AMD EPYC 9755).", "RPBE points that settle a minimum, and its search for lower states, in the DFT code (65 atoms): 34 s on one H100.", "RPBE points that settle a saddle, and its search for lower states, in the DFT code, 3 runs (65 atoms): 30 to 45 s each on one H100."]}